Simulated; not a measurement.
{"material": "amorphous SiO₂/largely crystalline HfO₂ with an oxide layer of Ac, at 10.9×10¹⁴ cations/cm²", "family": "thinner and thicker dipole layers between amorphous silica and largely crystalline hafnia", "design": {"dopant": "Ac", "codopant": null, "share": 50, "cations": 12}, "added_cations_1e14_per_cm2": {"Ac": 10.88}, "method": "Learned potentials made this structure. NEP89 quenched the two films, and PET-MAD relaxed them, and then, with every mass set to 25 u, melted the middle of the stack at 5000 K, held it at 3200 K for 4.5 ps, cooled it to 1400 K in 9 ps and then to 100 K, and relaxed it. r²SCAN at 500 eV (PAW, Γ point, dipole correction) then relaxed it for up to 12 steps, towards 0.12 eV/Å. Atoms tagged 0 stayed where the potentials put them, and those tagged 2 moved as one body. The undoped stacks' and crystalline oxides' values were calculated beforehand in the DFT code, with the same PAW files. A threshold shift is the vacuum step of a blank, which is the same stack with a layer of HfO₂, less this stack's. The blank's layer has as many cations as this one. What HSE06 adds to the blank is taken from a blank with eight. No cell was tested for whether bonds still join the silica to the hafnia.", "check_against_measurements": "At this dose the method failed its check. With La, Al and Y, mean shifts from the blank were 0.37 V off, where predicting no shift gives 0.29, though the three came out in the measured order. From the stack with no layer, which wasn't the check's zero, they were 0.20 V off. The measured values were interpolated or scaled from other doses, and the other elements and quantities are unchecked at this one. No measured shift was compared for Ac.", "limits": "There is no silicon channel, gate metal or fixed charge, and the layer was put at the interface by hand. The potentials have no explicit long-range electrostatics. PET-MAD's energies favour large dipoles more than r²SCAN's do, so it probably exaggerates differences between layers. The slab's free faces can set its gap. The melt's height is fixed by an assumed volume for each oxide, which the added thickness mostly repeats.", "note": "This is one small glass. Its step scatters from glass to glass by 0.6 to 1.2 V, depending on the layer, so only the mean of many is a prediction. A state's shares are as the DFT code divides it among the atoms, and another division would give other shares.", "zero_of_the_shifts": "The blank only adds HfO₂ to HfO₂, which should shift nothing, yet its vacuum step lies 0.41 ± 0.05 V from that of the stack with no layer, for an unknown cause. So the zero of these shifts is unsure by about that much, and those from the blank were mostly more negative than the measured ones.", "threshold_shift_of_all_cells_V": {"mean": -0.761, "standard_error": 0.081, "cells": 127, "mean_from_the_stack_with_no_layer": -0.349}, "r2SCAN": {"vacuum_step_hafnia_less_silica_eV": 0.053, "slab_gap_eV": 3.843, "highest_filled_state_shares": {"Si": 0.0, "O": 0.92, "Hf": 0.02, "Ac": 0.05}, "lowest_empty_state_shares": {"Si": 0.13, "O": 0.67, "Hf": 0.03, "Ac": 0.16}, "threshold_shift_V": -1.807, "largest_force_left_eV_per_angstrom": 0.116, "dopants": {"Ac": {"effective_coordination_number": 5.7, "oxygen_bond_angstrom": 2.538, "share_of_its_oxygens_on_Si": 0.26, "share_of_its_oxygens_on_Hf": 0.64}}, "Si_O_Si_bridges": 44, "oxygens_on_one_Si": 8, "O_O_bonds": 0}, "structure_from_the_learned_potentials": {"cell_angstrom": [10.5, 10.5, 32.0], "elements": "Si O O O O O O O O O Si O Si O O Si Si Si O O O O Si O O O O O Si O O Si O O O Si Si O O O O O O O O Si O Si O O Si Si Si O Si Si Si Si O O Si O O Si O O O Si O O Si O O O Hf Hf Hf O O Hf Hf O O O O Hf O O O Hf O O Hf O O O Hf O O Hf Hf Hf O Hf O O O O Hf O Hf O O O Hf Hf O O O O Hf O Hf O Hf O O O O Hf O O O O O O O Hf O O O O Hf Hf Ac Ac O O Ac O Ac Ac O O Ac O O O O O O Ac Ac O O O Ac O Ac Ac O Ac O O", "tags": "101111111000101100001001001001001111110001001000101111111000110011000111211211111111222211121212121221211221222221112122212122121222112111211222111111111111111111111111111111", "positions_angstrom": [[6.422, 4.233, 12.045], [1.604, 3.578, 8.857], [8.853, 1.502, 10.14], [0.943, 2.361, 11.06], [7.017, 5.241, 13.194], [8.473, 9.516, 9.93], [2.887, 3.324, 13.947], [5.788, 4.956, 10.744], [5.206, 9.732, 11.054], [5.848, 6.997, 9.22], [1.526, 3.075, 7.324], [8.261, 9.441, 5.593], [8.233, 1.778, 11.626], [1.726, 1.472, 7.259], [9.783, 7.591, 11.775], [8.499, 8.229, 10.903], [8.939, 3.014, 6.239], [4.393, 4.19, 7.266], [9.164, 0.213, 7.716], [5.529, 4.785, 6.208], [3.179, 0.892, 10.452], [5.599, 0.946, 6.422], [9.341, 0.075, 6.098], [7.186, 3.544, 15.199], [7.541, 5.536, 7.777], [2.897, 3.779, 6.661], [5.925, 9.78, 13.764], [0.413, 10.182, 5.837], [8.28, 0.438, 9.037], [1.624, 6.878, 12.282], [4.138, 5.215, 8.499], [7.196, 8.347, 6.225], [0.488, 5.074, 10.79], [7.392, 8.536, 12.049], [0.811, 10.2, 10.512], [3.267, 6.889, 12.249], [1.469, 9.013, 9.604], [5.156, 3.391, 12.677], [1.435, 9.415, 8.077], [3.192, 10.084, 6.188], [8.231, 4.339, 5.536], [9.139, 1.635, 12.937], [5.116, 2.912, 7.962], [6.744, 0.899, 8.751], [8.311, 6.877, 10.02], [7.1, 5.345, 6.218], [7.702, 2.66, 7.263], [7.386, 6.855, 8.721], [2.985, 8.868, 10.121], [7.171, 6.848, 5.538], [1.47, 3.781, 10.44], [4.847, 5.882, 9.796], [1.705, 0.887, 11.218], [7.592, 3.265, 11.562], [4.059, 10.073, 9.977], [7.915, 4.865, 14.621], [6.341, 9.815, 12.217], [1.708, 10.411, 6.82], [7.702, 8.119, 7.755], [9.097, 1.572, 5.447], [3.648, 4.005, 12.726], [4.346, 8.697, 16.404], [4.488, 10.1, 8.417], [6.295, 1.896, 7.56], [0.805, 7.54, 9.762], [1.823, 0.687, 12.792], [5.653, 8.899, 6.243], [4.717, 10.113, 6.808], [10.487, 3.394, 6.75], [2.857, 3.987, 11.292], [0.52, 6.684, 11.1], [3.734, 6.565, 10.738], [4.774, 6.06, 26.552], [3.816, 6.137, 22.342], [0.526, 10.386, 16.538], [6.213, 9.563, 25.026], [10.425, 3.068, 21.348], [10.428, 7.066, 16.772], [7.681, 6.296, 15.448], [7.624, 0.9, 22.424], [2.604, 8.015, 22.481], [1.477, 8.873, 15.407], [9.366, 4.9, 21.607], [1.225, 6.123, 22.804], [2.332, 6.062, 26.501], [0.962, 2.562, 25.02], [10.025, 9.562, 26.552], [5.098, 0.813, 24.734], [6.588, 5.88, 22.778], [3.082, 3.131, 19.601], [8.822, 10.335, 21.168], [10.347, 7.812, 24.738], [8.228, 0.267, 19.222], [5.099, 7.811, 24.739], [6.318, 0.953, 20.658], [10.348, 4.313, 24.736], [6.876, 3.129, 19.035], [2.332, 2.563, 26.494], [9.542, 7.646, 20.358], [8.879, 4.311, 26.129], [6.216, 2.562, 25.031], [7.653, 4.128, 22.48], [10.025, 6.062, 26.552], [0.412, 6.252, 20.764], [6.448, 9.802, 22.856], [5.098, 4.311, 24.738], [2.374, 0.81, 24.539], [1.562, 4.409, 20.803], [0.964, 6.063, 25.026], [2.332, 9.566, 26.499], [3.626, 4.31, 26.127], [7.583, 2.565, 26.508], [7.626, 4.308, 24.545], [2.247, 3.442, 17.803], [2.613, 4.431, 22.541], [5.274, 5.755, 20.972], [7.626, 0.818, 24.545], [3.758, 2.918, 21.755], [7.625, 7.812, 24.544], [4.773, 9.561, 26.55], [3.626, 0.81, 26.124], [1.081, 9.238, 22.756], [6.213, 6.061, 25.028], [9.985, 0.112, 18.374], [3.627, 7.81, 26.128], [7.583, 9.566, 26.499], [7.227, 1.446, 17.857], [2.376, 4.314, 24.54], [3.698, 9.66, 21.935], [8.878, 7.812, 26.128], [10.027, 2.561, 26.549], [10.347, 0.812, 24.734], [4.898, 2.772, 18.505], [10.498, 5.508, 18.972], [4.774, 2.56, 26.553], [8.929, 2.474, 22.594], [1.151, 2.841, 22.859], [4.551, 0.966, 21.724], [7.583, 6.063, 26.501], [6.32, 2.461, 22.883], [6.539, 4.159, 20.772], [2.376, 7.812, 24.544], [0.963, 9.562, 25.024], [8.879, 0.812, 26.129], [7.842, 7.966, 22.029], [10.25, 3.31, 17.923], [9.836, 1.85, 16.034], [1.002, 2.104, 19.929], [5.352, 7.142, 14.885], [1.927, 7.613, 20.537], [2.29, 7.322, 17.365], [9.992, 7.645, 14.606], [1.843, 1.154, 15.717], [3.807, 8.099, 13.113], [4.075, 3.422, 16.229], [3.534, 1.02, 19.995], [7.799, 4.504, 18.059], [6.373, 7.173, 20.267], [3.978, 4.977, 19.704], [7.021, 0.743, 11.916], [8.733, 2.443, 19.824], [1.168, 10.136, 20.302], [4.946, 10.436, 18.046], [3.915, 5.832, 16.148], [9.51, 4.74, 14.353], [5.008, 1.1, 15.968], [3.422, 10.255, 14.48], [9.335, 9.709, 15.521], [7.566, 1.101, 15.285], [0.497, 2.587, 14.037], [3.847, 5.596, 13.102], [8.487, 6.885, 18.216], [7.215, 9.276, 18.464], [1.921, 9.616, 18.019]]}, "structure_after_r2SCAN": {"cell_angstrom": [10.5, 10.5, 32.0], "elements": "Si O O O O O O O O O Si O Si O O Si Si Si O O O O Si O O O O O Si O O Si O O O Si Si O O O O O O O O Si O Si O O Si Si Si O Si Si Si Si O O Si O O Si O O O Si O O Si O O O Hf Hf Hf O O Hf Hf O O O O Hf O O O Hf O O Hf O O O Hf O O Hf Hf Hf O Hf O O O O Hf O Hf O O O Hf Hf O O O O Hf O Hf O Hf O O O O Hf O O O O O O O Hf O O O O Hf Hf Ac Ac O O Ac O Ac Ac O O Ac O O O O O O Ac Ac O O O Ac O Ac Ac O Ac O O", "tags": "101111111000101100001001001001001111110001001000101111111000110011000111211211111111222211121212121221211221222221112122212122121222112111211222111111111111111111111111111111", "positions_angstrom": [[6.415, 4.202, 11.997], [1.604, 3.578, 8.857], [8.87, 1.523, 10.09], [0.913, 2.348, 11.022], [6.977, 5.241, 13.121], [8.485, 9.509, 9.897], [2.851, 3.267, 13.854], [5.82, 4.922, 10.67], [5.181, 9.695, 11.016], [5.848, 6.997, 9.22], [1.526, 3.075, 7.324], [8.261, 9.441, 5.593], [8.224, 1.754, 11.585], [1.726, 1.472, 7.259], [9.791, 7.596, 11.745], [8.505, 8.23, 10.888], [8.939, 3.014, 6.239], [4.393, 4.19, 7.266], [9.164, 0.213, 7.716], [5.529, 4.785, 6.208], [3.136, 0.883, 10.4], [5.599, 0.946, 6.422], [9.341, 0.075, 6.098], [7.076, 3.521, 15.088], [7.541, 5.536, 7.777], [2.897, 3.779, 6.661], [5.926, 9.808, 13.709], [0.413, 10.182, 5.837], [8.28, 0.438, 9.037], [1.629, 6.838, 12.245], [4.138, 5.215, 8.499], [7.196, 8.347, 6.225], [0.452, 5.062, 10.759], [7.376, 8.539, 11.998], [0.777, 10.183, 10.487], [3.275, 6.853, 12.235], [1.447, 8.994, 9.604], [5.134, 3.344, 12.561], [1.435, 9.415, 8.077], [3.192, 10.084, 6.188], [8.231, 4.339, 5.536], [9.121, 1.528, 12.877], [5.116, 2.912, 7.962], [6.744, 0.899, 8.751], [8.327, 6.876, 9.996], [7.1, 5.345, 6.218], [7.702, 2.66, 7.263], [7.386, 6.855, 8.721], [2.965, 8.849, 10.1], [7.171, 6.848, 5.538], [1.444, 3.772, 10.441], [4.854, 5.874, 9.797], [1.67, 0.875, 11.194], [7.612, 3.253, 11.531], [4.027, 10.062, 9.975], [7.86, 4.83, 14.559], [6.325, 9.818, 12.167], [1.708, 10.411, 6.82], [7.702, 8.119, 7.755], [9.097, 1.572, 5.447], [3.633, 3.964, 12.669], [4.312, 8.667, 16.394], [4.488, 10.1, 8.417], [6.295, 1.896, 7.56], [0.796, 7.514, 9.726], [1.8, 0.655, 12.751], [5.653, 8.899, 6.243], [4.717, 10.113, 6.808], [10.487, 3.394, 6.75], [2.852, 3.985, 11.226], [0.513, 6.671, 11.077], [3.735, 6.553, 10.713], [4.719, 6.107, 26.458], [3.748, 6.16, 22.285], [0.458, 10.341, 16.483], [6.158, 9.61, 24.932], [10.344, 3.117, 21.283], [10.42, 6.938, 16.739], [7.66, 6.251, 15.404], [7.557, 0.962, 22.326], [2.54, 8.028, 22.381], [1.407, 8.842, 15.35], [9.291, 4.948, 21.571], [1.152, 6.161, 22.74], [2.278, 6.109, 26.407], [0.908, 2.61, 24.927], [9.97, 9.609, 26.458], [5.043, 0.86, 24.641], [6.495, 5.912, 22.706], [2.968, 3.13, 19.523], [8.757, 10.367, 21.123], [10.292, 7.86, 24.644], [8.19, 0.275, 19.164], [5.044, 7.858, 24.645], [6.24, 1.007, 20.579], [10.294, 4.36, 24.642], [6.782, 3.092, 18.986], [2.278, 2.61, 26.4], [9.472, 7.682, 20.283], [8.824, 4.358, 26.036], [6.161, 2.609, 24.937], [7.581, 4.182, 22.388], [9.97, 6.109, 26.458], [0.311, 6.275, 20.687], [6.357, 9.882, 22.784], [5.044, 4.358, 24.644], [2.319, 0.857, 24.445], [1.479, 4.442, 20.743], [0.909, 6.11, 24.932], [2.278, 9.613, 26.405], [3.571, 4.357, 26.033], [7.529, 2.612, 26.414], [7.572, 4.355, 24.451], [2.158, 3.473, 17.743], [2.545, 4.464, 22.444], [5.175, 5.741, 20.887], [7.571, 0.864, 24.452], [3.682, 2.938, 21.701], [7.57, 7.859, 24.45], [4.719, 9.608, 26.456], [3.572, 0.857, 26.03], [1.039, 9.273, 22.702], [6.158, 6.108, 24.934], [9.936, 0.167, 18.317], [3.573, 7.858, 26.034], [7.528, 9.612, 26.405], [7.162, 1.423, 17.814], [2.321, 4.361, 24.446], [3.654, 9.65, 21.87], [8.823, 7.858, 26.034], [9.972, 2.608, 26.456], [10.292, 0.858, 24.64], [4.799, 2.754, 18.476], [10.344, 5.456, 18.964], [4.719, 2.606, 26.459], [8.856, 2.523, 22.534], [1.072, 2.892, 22.798], [4.48, 0.98, 21.649], [7.529, 6.11, 26.407], [6.251, 2.515, 22.808], [6.469, 4.18, 20.694], [2.321, 7.859, 24.45], [0.908, 9.609, 24.93], [8.824, 0.859, 26.035], [7.702, 8.012, 21.88], [10.151, 3.254, 17.857], [9.761, 1.762, 15.968], [0.929, 2.147, 19.88], [5.343, 7.116, 14.88], [1.858, 7.625, 20.456], [2.283, 7.263, 17.352], [9.966, 7.561, 14.595], [1.778, 1.126, 15.673], [3.826, 8.078, 13.054], [4.034, 3.374, 16.17], [3.44, 1.013, 19.96], [7.684, 4.443, 17.976], [6.213, 7.158, 20.142], [3.856, 4.985, 19.654], [6.983, 0.731, 11.764], [8.646, 2.448, 19.8], [1.101, 10.141, 20.215], [4.897, 10.426, 18.034], [3.884, 5.793, 16.089], [9.452, 4.681, 14.289], [4.976, 1.068, 15.919], [3.374, 10.212, 14.491], [9.226, 9.599, 15.56], [7.498, 1.037, 15.248], [0.453, 2.544, 14.022], [3.841, 5.547, 13.062], [8.398, 6.849, 18.108], [7.19, 9.256, 18.477], [1.839, 9.605, 17.956]]}, "run_times": ["melt and quench of 2 cells with the learned potential PET-MAD, 64 runs (174 atoms): 2,699 to 5,147 s each on 4 vCPUs (AMD EPYC, Intel Xeon).", "r²SCAN relaxation, 128 runs (174 atoms): 419 to 4,135 s each on 16 vCPUs (AMD EPYC, Intel Xeon).", "a step, with no result as it stopped with an error, 8 runs: 7 to 9 s each on 16 vCPUs (AMD EPYC, Intel Xeon)."]}